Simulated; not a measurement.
{"formula": "MgGaSn4", "space_group": "P2_1/c", "property": "electric field gradients and quadrupole couplings", "method": {"name": "r²SCAN", "program": "dft", "known_error": "In our tests on 74 crystals, 83 quadrupole couplings of various elements lay typically 10% from the measured ones, and within 25% four times in five, though small ones can be far off."}, "notes": ["The gradients are for atoms at rest. Vzz is the tensor's principal value of largest size. A coupling is the size of eQVzz/h, for the isotope's tabulated quadrupole moment Q (Stone, IAEA, INDC(NDS)-0833, 2021). A site's number counts its element's sites in the structure's order.", "Spin–orbit coupling is left out, which can move the gradients at and beside Sn. In our tests it moved some heavy elements' by next to nothing, and Bi's in Bi₂Se₃ by over half.", "The remaining notes are on the crystal's structure and ground state.", "r²SCAN puts grey tin, the reference for Sn, about 0.1 eV per atom too far below white tin, the metal (against the real difference in Mehl et al., arXiv:2010.07168). So a metal's formation energy can be about 0.1 eV too high for each Sn atom, as our fit to measured intermetallics also finds, with a wide scatter. That changes its energy above the hull only where elemental Sn is a competing phase."], "caution": "Some of these results are doubtful; see the notes after them.", "structure": {"cell": {"a": 6.497, "b": 8.579, "c": 5.879, "beta": 112.27}, "sites": [["Mg", "2a", 0, 0, 0], ["Ga", "2b", 0.5, 0, 0], ["Sn", "4e", 0.1106, 0.1555, 0.578], ["Sn", "4e", 0.4011, 0.6642, -0.1228]], "relaxed_in": "r²SCAN", "starting_structure": "a calculated one from the Alexandria database"}, "values": {"sites": {"Mg": {"Vzz_1e21_V_per_m2": -0.65, "asymmetry": 0.93, "isotope": "25Mg", "quadrupole_coupling_size_MHz": 3.14, "highest_NQR_line_MHz": 0.842}, "Ga": {"Vzz_1e21_V_per_m2": -3.05, "asymmetry": 0.96, "Vzz_axis": "at 25° to its shortest bond (to Sn)", "isotope": "69Ga", "quadrupole_coupling_size_MHz": 12.6, "highest_NQR_line_MHz": 7.2}, "Sn1": {"Vzz_1e21_V_per_m2": -8.1, "asymmetry": 0.45}, "Sn2": {"Vzz_1e21_V_per_m2": -9.17, "asymmetry": 0.6}}}, "ground_state": {"method": "r²SCAN", "program": "dft", "energy_above_hull_meV_per_atom": 207, "magnetic_order": "none"}, "notes_on_the_results": {"notes": ["By Löwdin's projections, Ga's p orbital along the axis of Vzz holds 0.73 electrons, and the two across it 0.65 each on average. These counts move charge from anions to cations, so they compare only between sites with like neighbours, and to about 0.03 electron. In our tests an imbalance of under 0.2 electron followed the gradient poorly.", "At Mg, Sn1 and Sn2, a coarser mesh of k-points may change the gradient by up to a quarter, or by 0.04 × 10²¹ V/m² where it is small.", "Where the asymmetry is near 1, Vzz's sign and axis say little.", "The remaining notes are on the crystal's structure and ground state.", "The crystal's relaxation moved far from the starting structure."]}, "run_times": {"this_property": ["r²SCAN single point with electric field gradients, 2 runs (12 atoms): 12 s (294 k-points) and 18 s (648 k-points) on 16 vCPUs (AMD EPYC).", "r²SCAN single point (12 atoms, 294 k-points): 23 s on 16 vCPUs (AMD EPYC).", "Together these used 14 vCPU-minutes."]}}